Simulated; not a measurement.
{"formula": "V8Pt", "space_group": "I4/mmm", "property": "orbital make-up of the electronic states", "method": {"name": "r²SCAN, with Löwdin's projections of the states", "program": "our DFT code", "known_error": "In our tests on 61 crystals, our DFT code and VASP agreed within 0.05 eV on a centre and 1 point on a share nine times in ten, but another choice of orbitals often changes a share by 10 to 60% of itself, and typically moves a centre by 0.1 eV, or by 0.3 for an early metal's d and 0.7 for a metal's p."}, "notes": ["Our DFT code projects the states on free atoms' orbitals, made orthogonal by Löwdin's method, and our own script averages over energy, so counts and shares are approximate.", "A shell's centre is the mean energy of the middle 80% of its filled states, over all its element's atoms, and its marks are the means around their 10% and 90% points. Its count includes its share of the bonds, so a formally empty shell has one too.", "Energies are from the Fermi level, and states are counted down to −12 eV, or −17 for V 3d. A shell may have gaps between its marks, so its centre is a mean and needn't be a level. Weight in a distant band can pull a mark far out, and the centre too.", "Densities of states are of both spins, and are converged to about 5%, except beside narrow peaks and in dips. Those at the Fermi level are averaged over about 0.1 eV, so beside a steep edge they take in its tail.", "The rest of the states lies in shells that aren't named, such as most elements' outer s, or in no orbital, as between the atoms. Most metals' empty p shells aren't projected on, so their neighbours' counts and shares take in part of that weight.", "These states are calculated without spin–orbit coupling, which would split Pt 5d."], "structure": {"cell": {"a": 8.892, "c": 3.046}, "sites": [["V", "8h", 0.3289, 0.3289, 0], ["V", "8i", 0.334, 0, 0], ["Pt", "2a", 0, 0, 0]], "relaxed_in": "r²SCAN", "starting_structure": "a calculated one from the Alexandria database"}, "values": {"filled_shells": {"V 3d": {"electrons_per_atom": 4.0, "centre_eV": -1.45, "lower_mark_eV": -3.4, "upper_mark_eV": -0.3}, "Pt 5d": {"electrons_per_atom": 8.8, "centre_eV": -4.69, "lower_mark_eV": -5.5, "upper_mark_eV": -2.4}}, "states_at_the_fermi_level_per_eV_per_atom": 0.99, "mean_states_per_eV_per_atom_in_ranges_from_the_fermi_level": {"−1.5 to 0 eV": 1.56, "−0.3 to 0 eV": 1.26, "0 to 0.3 eV": 0.75, "0 to 1.5 eV": 0.91}, "shares_at_the_fermi_level_percent": {"V 3d": 83, "Pt 5d": 3, "the rest": 14}, "states_at_the_fermi_level_per_eV_per_atom_of_its_element": {"V 3d": 0.92, "Pt 5d": 0.24}}, "ground_state": {"method": "r²SCAN", "program": "our DFT code", "energy_above_hull_meV_per_atom": 24, "magnetic_order": "none"}, "notes_on_the_results": {"notes": ["Within 1.5 eV of the Fermi level the density of states, per eV and atom and averaged over about 0.1 eV, is highest (1.76) at −1.00 eV. It stays above half of that from −2.18 to +0.08 eV. Within 1.5 eV of the Fermi level it is lowest (0.65) at +0.30 eV."]}, "run_times": {"this_property": ["Our DFT code, r²SCAN single point with density of states (9 atoms, 12×12×12 k-mesh, 23×23×23 k-mesh for the density of states): 29 s on 16 vCPUs (AMD EPYC)."]}}